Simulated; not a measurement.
{"formula": "Ba2SeS", "space_group": "R3m", "property": "Bader charges", "method": {"name": "r²SCAN+rVV10, with Bader's analysis of the density", "program": "our DFT code", "known_error": "In our tests on over 100 crystals, our DFT code's and VASP's mean charges of an element differed by 0.01 e in the median, and by about 0.3 e at most, in perchlorates, where our DFT code's match a calculation with all the electrons."}, "notes": ["A Bader charge is not an oxidation state: in a salt it's usually smaller, and in an alloy it also counts how the atoms share the space.", "Our own script averages the atoms' charges, and gives any maximum of the density on a bond between two like atoms of a non-metal or metalloid to those atoms.", "The remaining notes are on the crystal's structure and ground state.", "The gap in r²SCAN+rVV10 is typically 20 to 30% too narrow, by our tests."], "caution": "The crystal's structure or ground state is in some doubt; see the notes after the results.", "structure": {"cell": {"a": 4.488, "c": 23.534}, "sites": [["Ba", "3a", 0, 0, 0], ["Ba", "3a", 0, 0, 0.1736], ["Se", "3a", 0, 0, 0.4193], ["S", "3a", 0, 0, 0.5877]], "relaxed_in": "r²SCAN+rVV10", "starting_structure": "a calculated one from the Alexandria database"}, "values": {"mean_charges_e": {"Ba": 1.44, "Se": -1.42, "S": -1.46}, "mean_basin_volumes_Å3": {"Ba": 28.6, "Se": 42.3, "S": 37.4}}, "ground_state": {"method": "r²SCAN+rVV10", "program": "our DFT code", "energy_above_hull_meV_per_atom": 79, "magnetic_order": "none"}, "notes_on_the_results": {"notes": ["The remaining notes are on the crystal's structure and ground state.", "Another structure of this formula, one from Alexandria in space group R-3m, lies 74 meV per atom below the crystal."]}, "run_times": {"this_property": ["Our DFT code, r²SCAN+rVV10 single point with Bader charges (4 atoms, 338 k-points): 29 s on 4 vCPUs (Intel Xeon)."]}}